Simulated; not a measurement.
{"formula": "K3PO3S", "space_group": "R3c", "property": "band gap", "method": {"name": "HSE06, without phonons or spin–orbit coupling, but for the values that name the coupling", "program": "dft", "known_error": "In our tests on crystals other than halides to which it gave 4 to 6 eV, HSE06 missed 14 measured band gaps by 0.4 eV on average, nearly always too narrow, and 28 edges of absorption by as much, either way."}, "caution": "The crystal's structure or ground state is in some doubt; see the notes after the results.", "values": {"band_gap_eV": 5.09, "gap_type": "direct", "valence_top_at": "Γ", "conduction_bottom_at": "Γ", "least_direct_gap_eV": 5.09, "band_gap_with_spin_orbit_eV": 5.07}, "structure": {"cell": {"a": 9.295, "c": 13.035}, "sites": [["K", "18b", 0.0015, 0.311, 0], ["P", "6a", 0, 0, 0.2887], ["O", "18b", 0.0081, 0.1616, 0.8237], ["S", "6a", 0, 0, 0.1262]], "relaxed_in": "r²SCAN", "starting_structure": "a calculated one, made by putting other elements into a structure from the Materials Project or the Crystallography Open Database and relaxing it with the learned potential PET-OMat"}, "ground_state": {"method": "r²SCAN", "program": "dft", "energy_above_hull_meV_per_atom": 12, "band_gap_eV": 4.36, "magnetic_order": "none"}, "notes_on_the_results": {"notes": ["The gap with spin–orbit coupling is HSE06's, less the 0.02 eV that the coupling takes from the gap in r²SCAN on this structure.", "The remaining notes are on the crystal's structure and ground state.", "The crystal lies 12 meV per atom above another structure of this formula, one from OQMD in space group P2_1/m."]}, "run_times": {"this_property": ["HSE06 single point with band energies (16 atoms, 3×3×3 k-mesh, bands at 4 k-points): 25 s on 16 vCPUs (AMD EPYC).", "r²SCAN+SOC single point with band energies (16 atoms, 32 k-points, with a search for the band edges over many further k-points): 26 s on 16 vCPUs (AMD EPYC).", "Together these used 14 vCPU-minutes.", "Of these, the runs added for a study of the band edges with spin–orbit coupling (methods run: r²SCAN+SOC) used 6.9 vCPU-minutes.", "A calculation may also rest on runs that weren't added for it."]}}